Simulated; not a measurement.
{"property": "capture of carriers at a defect's level", "host": "β-Ga₂O₃", "formula": "Ga2O3", "space_group": "C2/m", "defect": "a vacancy of Ga next to a vacancy of O", "symbol": "v_Ga–v_O", "level": "(0/-1)", "lies_on": "site 1 of Ga's 2 kinds (4 O at a mean 1.84 Å in the crystal) and site 1 of O's 3 kinds (3 Ga at a mean 1.91 Å in the crystal)", "series": ["Capture at the levels of v_Ga–v_O in β-Ga₂O₃", "Capture at the (0/-1) level of v_Ga in β-Ga₂O₃, alone and with a neighbouring defect", "Capture at the (0/-1) level of v_O in β-Ga₂O₃, alone and with a neighbouring defect"], "method": "Every value is calculated by DFT, and not measured, in our plane-wave PAW DFT code. Each is under its method's name: the screened hybrid HSE06; DD-r²SCAN, which is r²SCAN with a share of 1/ε∞ = 0.265 of unscreened exact exchange; the middle-range hybrid HISS; or plain r²SCAN, whose gap is too narrow. The cell has 170 sites, on r²SCAN's lattice, with one mean-value k-point and smooth cutoffs centred on 510 eV (HSE06 and HISS) and 540 eV (DD-r²SCAN and r²SCAN). Each charge's start came from a search of many sites, shapes and spins in r²SCAN and HSE06, on an earlier build. HSE06 relaxed those starts. To find two states that a downhill path joins, one charge's structure is then given the other charge and relaxed. Each method relaxed both states at those spins, and followed each along the line through the minima, with closed shells kept unpolarised. Lower electronic states were searched for at both minima's structures, and not at the other points. The points take a looser SCF tolerance than the default, which moved a test's energy by under 0.2 meV. Where the carrier leaves its orbital on the defect, the difference of the two curves is extended as a straight line. Levels have Kumagai and Oba's correction (Phys. Rev. B 89, 195205), and count from that method's own band edges. The ions beyond the cell are added, as a second vibration that a point charge displaces, to the relaxation energies, Huang–Rhys factors, light, barriers and cross-sections. Cross-sections follow Alkauskas, Yan and Van de Walle (Phys. Rev. B 90, 075202), on each method's anharmonic curves. All take HSE06's electron–phonon coupling with the bands within 26 meV of the edge, uncorrected for the cell's charge, and a point charge's Sommerfeld factor at HSE06's harmonic mean mass. That analysis is by our own code. There is no spin–orbit coupling, dispersion term, vibrational entropy or narrowing of the gap by vibrations.", "lab_check": {"result": "This kind missed most of the marks that were set before it was compared with measurements. Only its levels passed. The figures are HSE06's, mostly for Si, Ge and GaN, and no gate oxide or silicon nitride was checked.", "levels": "Passed in HSE06 and DD-r²SCAN, and missed in the other two. 55 of 57 were found, and missed by 0.13 eV on average (10% of the gap), and by up to 0.67. DD-r²SCAN's missed by 0.13, HISS's by 0.18 and r²SCAN's by 0.28. Differences within a host missed by 0.14 eV, which is 90% of their mean size, though those over 0.2 eV had the right sign in 93% of pairs. The only three in oxides (Ga₂O₃ and ZnO) were all about 0.4 eV too shallow (34 to 71% of their depth). HSE06's gaps of GaN and AlN are 8% too narrow, and the other hybrids' 5 to 16% too wide. Oxides' gaps may be further off.", "relaxation_energies": "Missed. 20 were too large by 0.17 eV on average (53% of the measured mean), as an offset and not a factor, and the other hybrids' were larger still. In GaN about 0.07 eV of that comes from how the measured ones are defined. Changes within a host were good to 28%, and those over 0.1 eV had the right sign in 96% of pairs. Ten phonon energies were 37% too low, largely as they leave out the ions beyond the cell.", "light": "Missed. All 16 energies were too low, by 0.45 eV on average (17%; DD-r²SCAN's missed by 12% and HISS's by 11%) and by up to 1.3 in ZnO, though changes over 0.2 eV within a host all had the right sign. Ten widths in GaN were within 11% on average, but their order was unreliable.", "cross_sections": "Missed badly. 30 of 44 got a value. The 16 that release under three times their relaxation energy were off by a median factor of 10, and by up to 10⁵. The other 14 were off by a median factor of about 6,000, and by up to 10¹⁰ or more, nearly all too low, as were all 7 at attractive centres.", "barriers": "Missed. The cross-sections' own had a value for only 11, which missed by 0.02 eV on average, or as much as their size. Of the 16 classical barriers on the curves, 8 were under 0.1 eV, and the rest were 0.12 to 2.3 eV. So a high barrier or a small cross-section here doesn't show that the real capture is slow."}, "known_error": "A random sample, of 69 levels of 25 defects, was repeated in HSE06 in a cell about twice as large, at one k-point. In gaps over 2 eV the levels moved by 0.3% of the gap on average, the relaxation energies by 1.5% of their mean and the barriers by 5% of theirs. In narrower gaps those were 1.3%, 7% and 27%, the last mostly in a few cases. Cross-sections typically moved under twofold, but at worst by over 10⁵ (in Ge). By the later, fuller set of those repeats, about one in nine distances between the minima, and one in seven Huang–Rhys factors, moved by 10% or more. Searching 26 crossings in all coordinates changed their barriers by about 20% of their mean, and lowered 5 by over 0.1 eV. In a small cell, VASP's HSE06 repeated 172 sums of the two relaxation energies to 0.3% of their mean in the wider gaps, and to 0.5% in the narrower. In one more it ended in another electronic state, and was 55% higher. A barrier that rests on an extended curve is rough. Searching 61 defects again, with three times the random moves, found a lower state at 7 of their 183 stable charges (4%).", "definitions": "Q is the mass-weighted distance along the straight line from the higher charge's minimum (x = 0) to the lower's (x = 1). A charge's relaxation energy is its energy at the other's structure above its own minimum. Its phonon energy is from the cell's curvature along Q about that minimum, and its Huang–Rhys factor counts the phonons in its relaxation. A barrier on the curves is the least classical energy at which the two states meet, with the carrier at its band's edge. Tunnelling or a crossing off the line can make a real activation energy far lower, and a repulsive centre's field adds to it. Marcus's is (released − λ)²/4λ, for the mean relaxation energy λ, where the two are within twofold. A capture is inverted if it releases more than the final charge's relaxation energy. Light's energies are vertical ones, between the level and that band's edge. They're given where they lie in the gap and both charges keep the carrier on the defect, and don't show that it glows. A width is at half height, for a Gaussian. It takes one vibration along the line for all those in the cell, and so is narrower than they would give wherever soft and stiff ones both take part. A cross-section is for direct capture by many phonons alone, into one final structure, and is the coefficient over √(3kT/m), with the density-of-states mass. It leaves out capture through excited or hydrogen-like states, other vibrations, Auger capture and light, so a real one can be far larger. The carrier is taken to be in its band, though many oxides trap holes by themselves. A host's atom between the sites, with an empty site beside it, has sometimes just swung aside by about 1 Å, with its bonds whole. A small v is a vacancy.", "notes_with_values_in_HSE06_unless_they_name_another_method": ["In this host HSE06 traps a hole with no defect, about 0.24 eV from its band's edge. So a defect binds one only by as much as its level is deeper than that.", "Some of these results are doubtful; see the notes after them."], "band_gap_eV": {"HSE06": 4.21, "DD-r²SCAN": 5.54, "HISS": 5.39, "r²SCAN": 3.02}, "level_above_valence_band_eV": {"HSE06": 1.91, "DD-r²SCAN": 2.75, "HISS": 2.57, "r²SCAN": 1.07}, "distance_between_the_minima_u½Å": {"HSE06": 3.2, "DD-r²SCAN": 3.31, "HISS": 3.43, "r²SCAN": 2.95}, "longest_move_of_an_atom_Å": {"HSE06": 0.29, "DD-r²SCAN": 0.31, "HISS": 0.32, "r²SCAN": 0.27}, "part_of_each_relaxation_energy_from_ions_beyond_the_cell_eV": 0.3, "states": [{"charge": 0, "net_spin_μB": 1, "structure_in_HSE06": "One Ga lies between the sites, with 6 O at 1.96 to 2.03 Å. A 4-fold site of Ga is empty, 1.82 Å from the Ga. A 3-fold site of O is empty, 3.64 Å from the Ga. A 4-fold site of Ga is empty, 1.79 Å from the Ga.", "relaxation_energy_eV": {"HSE06": 1.25, "DD-r²SCAN": 1.4, "HISS": 1.45, "r²SCAN": 0.86}, "phonon_energy_meV": {"HSE06": 30, "DD-r²SCAN": 31, "HISS": 30, "r²SCAN": 28}, "Huang_Rhys_factor": {"HSE06": 36.0, "DD-r²SCAN": 40.0, "HISS": 42.0, "r²SCAN": 24.0}}, {"charge": -1, "net_spin_μB": 0, "structure_in_HSE06": "One Ga lies between the sites, with 6 O at 1.95 to 2.04 Å. A 4-fold site of Ga is empty, 1.83 Å from the Ga. A 3-fold site of O is empty, 3.65 Å from the Ga. A 4-fold site of Ga is empty, 1.78 Å from the Ga.", "relaxation_energy_eV": {"HSE06": 1.35, "DD-r²SCAN": 1.44, "HISS": 1.49, "r²SCAN": 1.19}, "phonon_energy_meV": {"HSE06": 32, "DD-r²SCAN": 32, "HISS": 32, "r²SCAN": 31}, "Huang_Rhys_factor": {"HSE06": 37.0, "DD-r²SCAN": 40.0, "HISS": 42.0, "r²SCAN": 32.0}}], "electron_capture": {"reaction": "v_Ga–v_O(0) + e⁻ → v_Ga–v_O(-1)", "centre": "neutral", "energy_released_eV": {"HSE06": 2.3, "DD-r²SCAN": 2.79, "HISS": 2.82, "r²SCAN": 1.96}, "Marcus's_barrier_eV": {"HSE06": 0.19, "DD-r²SCAN": 0.34, "HISS": 0.31, "r²SCAN": 0.21}, "emitted_light_eV": {"HSE06": 0.95, "DD-r²SCAN": 1.36, "HISS": 1.33, "r²SCAN": 0.77}, "its_width_at_0_K_eV": {"HSE06": 0.54, "DD-r²SCAN": 0.54, "HISS": 0.55, "r²SCAN": 0.52}, "absorbed_light_that_frees_the_carrier_eV": {"HSE06": 3.55, "DD-r²SCAN": 4.19, "HISS": 4.27, "r²SCAN": 2.82}, "direct_multiphonon_cross_section_at_300_K_cm²": {"HSE06": 3.5e-18, "DD-r²SCAN": 3.2e-20, "HISS": 6e-20, "r²SCAN": 1.5e-17}, "its_range_among_the_hybrids_in_decades": 2.0, "in_HSE06": {"coupling_eV_per_u½Å": 0.0067, "coupling_taken_at": "v_Ga–v_O(-1)", "Sommerfeld_factor_at_300_K": 1.0, "coefficient_at_300_K_cm³_per_s": 7.9e-11, "cross_section_cm²": {"150 K": 1.5e-18, "450 K": 7.8e-18}, "its_activation_energy_near_300_K_eV": 0.05}}, "hole_capture": {"reaction": "v_Ga–v_O(-1) + h⁺ → v_Ga–v_O(0)", "centre": "attractive", "energy_released_eV": {"HSE06": 1.91, "DD-r²SCAN": 2.75, "HISS": 2.57, "r²SCAN": 1.07}, "barrier_rests_on_an_extended_curve_in": "HSE06, DD-r²SCAN, HISS and r²SCAN", "barrier_on_the_curves_eV": {"r²SCAN": 0.02}, "Marcus's_barrier_eV": {"HSE06": 0.07, "DD-r²SCAN": 0.31, "HISS": 0.2, "r²SCAN": 0.0}, "emitted_light_eV": {"HSE06": 0.65, "DD-r²SCAN": 1.35, "HISS": 1.12, "r²SCAN": 0.2}, "its_width_at_0_K_eV": {"HSE06": 0.49, "DD-r²SCAN": 0.54, "HISS": 0.55}, "absorbed_light_that_frees_the_carrier_eV": {"HSE06": 3.26, "DD-r²SCAN": 4.18, "HISS": 4.06, "r²SCAN": 2.25}, "doubts_on_the_cross_section": "An attractive centre often captures much faster through its hydrogen-like states. A value over 1.1e-14 cm² passes what s-wave scattering allows at 300 K, so it only shows that the capture is very fast.", "direct_multiphonon_cross_section_at_300_K_cm²": {"HSE06": 3.1e-15, "DD-r²SCAN": 3.9e-18, "HISS": 7.5e-17, "r²SCAN": 3.5e-14}, "its_range_among_the_hybrids_in_decades": 2.9, "in_HSE06": {"coupling_eV_per_u½Å": 0.0065, "coupling_taken_at": "v_Ga–v_O(0)", "Sommerfeld_factor_at_300_K": 28.0, "coefficient_at_300_K_cm³_per_s": 1.9e-08, "cross_section_cm²": {"150 K": 3.3e-15, "450 K": 3.6e-15}, "its_activation_energy_near_300_K_eV": 0.01}}, "agreement_between_methods": {"the_level_lies": {"in the gap's lower half": "HSE06, DD-r²SCAN, HISS and r²SCAN"}, "the_lower_barrier_on_the_curves_is": {"the hole's": "HSE06, HISS and r²SCAN", "neither, within 0.05 eV or both too high": "DD-r²SCAN"}, "the_electron's_capture_is": {"inverted": "HSE06, DD-r²SCAN, HISS and r²SCAN"}, "the_hole's_capture_is": {"inverted": "HSE06, DD-r²SCAN, HISS and r²SCAN"}, "range_of_λ_among_the_hybrids_as_percent_of_its_mean": 12}, "atoms_in_HSE06": {"orbital_that_takes_the_carrier": "By Löwdin's projections at x = 0.5 and one k-point, which can make like atoms differ, it has 82% on O5 (mostly p), and 1% on the half of the atoms that is furthest from the defect.", "bonds_and_near_distances_that_change_most_Å_from_0_to_-1": ["O9–Ga4 2.132 → 2.593", "Ga4–O5 1.960 → 1.788", "Ga5–O5 1.976 → 1.821", "Ga5–O11 2.017 → 2.134", "O5–O3 3.028 → 3.127", "Ga7–O10 2.093 → 2.000", "O9–Ga6 2.072 → 2.000", "O4–O3 2.852 → 2.905", "O5–O7 3.380 → 3.337"], "shortest_distances_between_a_vacancy's_neighbours_Å": ["O–O 2.83 → 2.82 (3.04 in the perfect crystal)", "O–O 2.85 → 2.90 (3.04 in the perfect crystal)", "O–O 2.97 → 2.98 (2.96 in the perfect crystal)", "O–O 2.97 → 2.98 (2.96 in the perfect crystal)", "O–O 2.99 → 3.00 (2.96 in the perfect crystal)", "O–O 2.98 → 3.00 (2.96 in the perfect crystal)"], "columns": "atom | place at x = 0, in Å from the defect's middle | move to x = 1, in Å | moments at x = 0 and 1, in μB | Bader charges likewise", "about_those_places": "The cell is periodic, and some of these atoms lie nearer to each other, or to the defect's middle, by their images in the next cell than by these places."}, "curves_in_HSE06": {"columns": "x | Q in u½Å | the cell's energy in eV above its own minimum, of v_Ga–v_O(0) | of v_Ga–v_O(-1). Brackets mark a point that the curve leaves out, as one charge's electrons are changing their state there or before it, and a dash one that wasn't obtained.", "points": ["-1.18 | -3.77 | 2.691 | 5.866", "-0.95 | -3.04 | 1.476 | 4.305", "-0.69 | -2.19 | 0.659 | 3.038", "-0.37 | -1.19 | 0.167 | 1.960", "0.00 | 0.00 | 0.000 | 1.057", "0.25 | 0.80 | 0.065 | 0.611", "0.50 | 1.60 | 0.251 | 0.281", "0.75 | 2.40 | 0.551 | 0.073", "1.00 | 3.20 | 0.955 | 0.000", "1.35 | 4.31 | (1.586) | 0.158", "1.67 | 5.35 | – | 0.621", "1.99 | 6.37 | – | 1.420", "2.31 | 7.40 | – | 2.622"]}, "host_crystal": {"primitive_cell_Å": ["0.0000 3.0398 0.0000", "-1.3888 0.0000 5.6410", "6.1283 -1.5199 0.0022"], "supercell_matrix": [[-2, -2, -1], [-4, 1, 0], [1, -1, -2]], "nearest_image_Å": 12.6, "means_over_directions_in_r²SCAN": {"optical_permittivity": 3.78, "static_permittivity": 11.0, "mean_longitudinal_optical_phonon_meV": 80}, "masses_of_one_band_and_valley_in_HSE06": {"electron": {"density_of_states": 0.27, "harmonic_mean": 0.27}, "hole": {"density_of_states": 3.7, "harmonic_mean": 3.6}}}, "notes_on_the_results": {"notes_with_values_in_HSE06_unless_they_name_another_method": ["This v_Ga–v_O(-1) lies 0.03 eV above the lowest that was found at that charge. The level between the two charges' lowest states is at 1.87 eV from the valence band's edge.", "When the lowest v_Ga–v_O(-1) was given a hole, it relaxed to a state 0.55 eV above the lowest v_Ga–v_O(0)."]}, "run_times": ["HSE06 relaxation and search for lower electronic states in our DFT code, 4 runs (168 atoms): 22 to 38 s each on one H100.", "HSE06 in our DFT code: both charges' relaxations, the points of both curves, and the searches for lower electronic states (168 atoms): 204 s on one H100.", "HSE06 relaxation of the perfect supercell, and band edges in the primitive cell, in our DFT code (170 atoms): 19 s on one H200.", "HSE06 electron–phonon couplings with the band edges in our DFT code (168 atoms): 186 s on one H100.", "DD-r²SCAN in our DFT code: both charges' relaxations, the points of both curves, and the searches for lower electronic states (168 atoms): 291 s on one H100.", "DD-r²SCAN relaxation of the perfect supercell, and band edges in the primitive cell, in our DFT code (170 atoms): 17 s on one H200.", "HISS in our DFT code: both charges' relaxations, the points of both curves, and the searches for lower electronic states (168 atoms): 256 s on one H100.", "HISS relaxation of the perfect supercell, and band edges in the primitive cell, in our DFT code (170 atoms): 51 s on one H200.", "r²SCAN in our DFT code: both charges' relaxations, the points of both curves, and the searches for lower electronic states (168 atoms): 1,299 s on 32 vCPUs (Intel Xeon Platinum 8488C).", "r²SCAN relaxation of the perfect supercell, and band edges in the primitive cell, in our DFT code (170 atoms): 20 s on 32 vCPUs (AMD EPYC)."]}